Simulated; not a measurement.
{"formula": "CoC6O2N6H8", "space_group": "C2/m", "property": "shifts of the vibrations at Γ with pressure", "method": {"name": "harmonic modes at Γ, from force constants by displacements in r²SCAN+rVV10, in cells with 2% less and more volume, with the shape and atoms relaxed, in the same magnetic order", "program": "The DFT code, with our own scripts for the modes and their slopes", "known_error": "We haven't tested a magnet's slopes against measurement, but in 14 insulators without moments, half of 62 measured slopes, all under 10 cm⁻¹ per GPa, were met within 0.4."}, "notes": ["A Grüneisen parameter is −d ln ν/d ln V, and a slope is that times the frequency over the bulk modulus, both at zero pressure and 0 K.", "A line whose frequency is imaginary or zero is given no shift.", "In our tests, two codes' Grüneisen parameters differed by up to 0.15 for lines above 170 cm⁻¹, and mostly by up to 0.4 for those from 90 to 150, and none under 90 was compared. For a line near 90 cm⁻¹ that pressure softens fast, they were −5.9 and −4.4.", "Polar modes are taken at their transverse frequencies.", "The cell's angles change too, so the axes' changes needn't add up to the volume's.", "A negative frequency is an imaginary one.", "The remaining notes are on the crystal's structure and ground state.", "Without a U, the gap in r²SCAN+rVV10 of a compound with moments on an open d shell can be several times too narrow.", "r²SCAN+rVV10 can choose the wrong magnetic order, or give one to a crystal that really has none."], "caution": "Some of these results are doubtful; see the notes after them.", "values": {"highest_mode_slope_cm-1_per_GPa": -50.4, "highest_mode_gruneisen_parameter": -0.33, "least_gruneisen_parameter_of_modes_from_50_cm-1": -2.7, "modes": [{"frequency_cm-1": -22, "symmetry": "Bg", "allowed_in": "Raman", "gruneisen_parameter": null, "slope_cm-1_per_GPa": null, "kinetic_energy_and_motion": "O 51%, N 33%"}, {"frequency_cm-1": 76, "symmetry": "Au", "allowed_in": "infrared", "gruneisen_parameter": -2.2, "slope_cm-1_per_GPa": -7.8, "kinetic_energy_and_motion": "H 48%, C 44%; turns CH₄O groups"}, {"frequency_cm-1": 80, "symmetry": "Bg", "allowed_in": "Raman", "gruneisen_parameter": 0.8, "slope_cm-1_per_GPa": 3.0, "kinetic_energy_and_motion": "N 71%, C 26%"}, {"frequency_cm-1": 82, "symmetry": "Bu", "allowed_in": "infrared", "gruneisen_parameter": 0.3, "slope_cm-1_per_GPa": 1.0, "kinetic_energy_and_motion": "N 61%, C 23%"}, {"frequency_cm-1": 89, "symmetry": "Ag", "allowed_in": "Raman", "gruneisen_parameter": 2.4, "slope_cm-1_per_GPa": 10.1, "kinetic_energy_and_motion": "C 43%, N 29%, O 16%"}, {"frequency_cm-1": 110, "symmetry": "Au", "allowed_in": "infrared", "gruneisen_parameter": -0.1, "slope_cm-1_per_GPa": -0.3, "kinetic_energy_and_motion": "O 65%; shifts CH₄O groups"}, {"frequency_cm-1": 121, "symmetry": "Bg", "allowed_in": "Raman", "gruneisen_parameter": -2.7, "slope_cm-1_per_GPa": -15.4, "kinetic_energy_and_motion": "C 63%, H 36%; turns CH₄O groups"}, {"frequency_cm-1": 130, "symmetry": "Bu", "allowed_in": "infrared", "gruneisen_parameter": 1.5, "slope_cm-1_per_GPa": 9.0, "kinetic_energy_and_motion": "C 46%, H 21%"}, {"frequency_cm-1": 132, "symmetry": "Ag", "allowed_in": "Raman", "gruneisen_parameter": 2.2, "slope_cm-1_per_GPa": 13.4, "kinetic_energy_and_motion": "C 48%, N 40%; shifts C₂N₃ groups"}, {"frequency_cm-1": 136, "symmetry": "Au", "allowed_in": "infrared", "gruneisen_parameter": 0.8, "slope_cm-1_per_GPa": 4.8, "kinetic_energy_and_motion": "H 52%, N 29%, C 17%"}, {"frequency_cm-1": 143, "symmetry": "Bg", "allowed_in": "Raman", "gruneisen_parameter": 1.0, "slope_cm-1_per_GPa": 6.6, "kinetic_energy_and_motion": "H 87%; turns CH₄O groups"}, {"frequency_cm-1": 155, "symmetry": "Au", "allowed_in": "infrared", "gruneisen_parameter": 1.1, "slope_cm-1_per_GPa": 8.1, "kinetic_energy_and_motion": "N 53%, H 26%; turns C₂N₃ groups"}, {"frequency_cm-1": 164, "symmetry": "Ag", "allowed_in": "Raman", "gruneisen_parameter": 1.7, "slope_cm-1_per_GPa": 12.8, "kinetic_energy_and_motion": "N 62%, C 29%"}, {"frequency_cm-1": 182, "symmetry": "Bg", "allowed_in": "Raman", "gruneisen_parameter": 0.56, "slope_cm-1_per_GPa": 4.8, "kinetic_energy_and_motion": "N 47%, O 35%"}, {"frequency_cm-1": 186, "symmetry": "Bg", "allowed_in": "Raman", "gruneisen_parameter": 0.69, "slope_cm-1_per_GPa": 6.0, "kinetic_energy_and_motion": "N 69%, C 25%; turns C₂N₃ groups"}, {"frequency_cm-1": 194, "symmetry": "Ag", "allowed_in": "Raman", "gruneisen_parameter": 1.92, "slope_cm-1_per_GPa": 17.3, "kinetic_energy_and_motion": "C 40%, N 36%, O 19%"}, {"frequency_cm-1": 203, "symmetry": "Bu", "allowed_in": "infrared", "gruneisen_parameter": 0.52, "slope_cm-1_per_GPa": 4.9, "kinetic_energy_and_motion": "N 56%, Co 21%, C 16%"}, {"frequency_cm-1": 223, "symmetry": "Au", "allowed_in": "infrared", "gruneisen_parameter": 0.24, "slope_cm-1_per_GPa": 2.5, "kinetic_energy_and_motion": "Co 47%, N 35%"}, {"frequency_cm-1": 227, "symmetry": "Ag", "allowed_in": "Raman", "gruneisen_parameter": 0.54, "slope_cm-1_per_GPa": 5.7, "kinetic_energy_and_motion": "N 45%, C 26%, O 21%"}, {"frequency_cm-1": 247, "symmetry": "Bu", "allowed_in": "infrared", "gruneisen_parameter": 1.37, "slope_cm-1_per_GPa": 15.7, "kinetic_energy_and_motion": "Co 27%, C 27%, N 22%"}, {"frequency_cm-1": 253, "symmetry": "Bu", "allowed_in": "infrared", "gruneisen_parameter": 0.39, "slope_cm-1_per_GPa": 4.6, "kinetic_energy_and_motion": "N 58%, Co 23%; bends C₂N₃ groups"}, {"frequency_cm-1": 269, "symmetry": "Bu", "allowed_in": "infrared", "gruneisen_parameter": 0.53, "slope_cm-1_per_GPa": 6.6, "kinetic_energy_and_motion": "Co 42%, N 35%"}, {"frequency_cm-1": 277, "symmetry": "Au", "allowed_in": "infrared", "gruneisen_parameter": 0.52, "slope_cm-1_per_GPa": 6.7, "kinetic_energy_and_motion": "N 56%, Co 22%, C 19%; turns C₂N₃ groups"}, {"frequency_cm-1": 279, "symmetry": "Ag", "allowed_in": "Raman", "gruneisen_parameter": 0.21, "slope_cm-1_per_GPa": 2.7, "kinetic_energy_and_motion": "N 95%; bends C₂N₃ groups"}, {"frequency_cm-1": 371, "symmetry": "Ag", "allowed_in": "Raman", "gruneisen_parameter": 1.17, "slope_cm-1_per_GPa": 20.1, "kinetic_energy_and_motion": "O 75%"}, {"frequency_cm-1": 399, "symmetry": "Bu", "allowed_in": "infrared", "gruneisen_parameter": 1.15, "slope_cm-1_per_GPa": 21.4, "kinetic_energy_and_motion": "O 65%, Co 18%; stretches Co–O"}, {"frequency_cm-1": 490, "symmetry": "Bg", "allowed_in": "Raman", "gruneisen_parameter": -0.21, "slope_cm-1_per_GPa": -4.7, "kinetic_energy_and_motion": "C 77%, N 20%; bends C₂N₃ groups"}, {"frequency_cm-1": 494, "symmetry": "Au", "allowed_in": "infrared", "gruneisen_parameter": -0.23, "slope_cm-1_per_GPa": -5.2, "kinetic_energy_and_motion": "C 73%, N 24%; bends C₂N₃ groups"}, {"frequency_cm-1": 517, "symmetry": "Bu", "allowed_in": "infrared", "gruneisen_parameter": -0.16, "slope_cm-1_per_GPa": -3.9, "kinetic_energy_and_motion": "C 61%, N 39%; bends C₂N₃ groups"}, {"frequency_cm-1": 522, "symmetry": "Bg", "allowed_in": "Raman", "gruneisen_parameter": -0.12, "slope_cm-1_per_GPa": -3.0, "kinetic_energy_and_motion": "C 81%, N 19%; bends C₂N₃ groups"}, {"frequency_cm-1": 528, "symmetry": "Ag", "allowed_in": "Raman", "gruneisen_parameter": -0.09, "slope_cm-1_per_GPa": -2.2, "kinetic_energy_and_motion": "C 60%, N 39%; bends C₂N₃ groups"}, {"frequency_cm-1": 530, "symmetry": "Au", "allowed_in": "infrared", "gruneisen_parameter": -0.05, "slope_cm-1_per_GPa": -1.3, "kinetic_energy_and_motion": "C 81%, N 19%; bends C₂N₃ groups"}, {"frequency_cm-1": 681, "symmetry": "Bu", "allowed_in": "infrared", "gruneisen_parameter": -0.02, "slope_cm-1_per_GPa": -0.7, "kinetic_energy_and_motion": "C 69%, N 30%; bends C₂N₃ groups"}, {"frequency_cm-1": 686, "symmetry": "Ag", "allowed_in": "Raman", "gruneisen_parameter": -0.02, "slope_cm-1_per_GPa": -0.6, "kinetic_energy_and_motion": "C 68%, N 31%; bends C₂N₃ groups"}, {"frequency_cm-1": 763, "symmetry": "Bg", "allowed_in": "Raman", "gruneisen_parameter": 0.68, "slope_cm-1_per_GPa": 24.1, "kinetic_energy_and_motion": "H 95%; bends CH₄O groups"}, {"frequency_cm-1": 763, "symmetry": "Au", "allowed_in": "infrared", "gruneisen_parameter": 0.71, "slope_cm-1_per_GPa": 25.2, "kinetic_energy_and_motion": "H 95%; bends CH₄O groups"}, {"frequency_cm-1": 978, "symmetry": "Bu", "allowed_in": "infrared", "gruneisen_parameter": 0.14, "slope_cm-1_per_GPa": 6.5, "kinetic_energy_and_motion": "N 83%, C 16%; stretches C–N symmetrically"}, {"frequency_cm-1": 979, "symmetry": "Ag", "allowed_in": "Raman", "gruneisen_parameter": 0.14, "slope_cm-1_per_GPa": 6.3, "kinetic_energy_and_motion": "N 82%, C 17%; stretches C–N symmetrically"}, {"frequency_cm-1": 1034, "symmetry": "Ag", "allowed_in": "Raman", "gruneisen_parameter": 0.2, "slope_cm-1_per_GPa": 9.6, "kinetic_energy_and_motion": "C 48%, O 46%; stretches C–O"}, {"frequency_cm-1": 1040, "symmetry": "Bu", "allowed_in": "infrared", "gruneisen_parameter": 0.19, "slope_cm-1_per_GPa": 8.9, "kinetic_energy_and_motion": "C 48%, O 46%; stretches C–O"}, {"frequency_cm-1": 1132, "symmetry": "Ag", "allowed_in": "Raman", "gruneisen_parameter": 0.1, "slope_cm-1_per_GPa": 5.3, "kinetic_energy_and_motion": "H 86%; bends CH₄O groups"}, {"frequency_cm-1": 1133, "symmetry": "Bu", "allowed_in": "infrared", "gruneisen_parameter": 0.1, "slope_cm-1_per_GPa": 5.1, "kinetic_energy_and_motion": "H 86%; bends CH₄O groups"}, {"frequency_cm-1": 1187, "symmetry": "Au", "allowed_in": "infrared", "gruneisen_parameter": 0.16, "slope_cm-1_per_GPa": 8.6, "kinetic_energy_and_motion": "H 79%, C 17%; bends CH₄O groups"}, {"frequency_cm-1": 1189, "symmetry": "Bg", "allowed_in": "Raman", "gruneisen_parameter": 0.13, "slope_cm-1_per_GPa": 7.4, "kinetic_energy_and_motion": "H 79%, C 17%; bends CH₄O groups"}, {"frequency_cm-1": 1373, "symmetry": "Bg", "allowed_in": "Raman", "gruneisen_parameter": 0.1, "slope_cm-1_per_GPa": 6.1, "kinetic_energy_and_motion": "N 98%; stretches C–N antisymmetrically"}, {"frequency_cm-1": 1375, "symmetry": "Au", "allowed_in": "infrared", "gruneisen_parameter": 0.09, "slope_cm-1_per_GPa": 6.0, "kinetic_energy_and_motion": "N 97%; stretches C–N antisymmetrically"}, {"frequency_cm-1": 1412, "symmetry": "Bu", "allowed_in": "infrared", "gruneisen_parameter": -0.02, "slope_cm-1_per_GPa": -1.2, "kinetic_energy_and_motion": "H 83%; bends CH₄O groups"}, {"frequency_cm-1": 1416, "symmetry": "Ag", "allowed_in": "Raman", "gruneisen_parameter": -0.02, "slope_cm-1_per_GPa": -1.4, "kinetic_energy_and_motion": "H 83%; bends CH₄O groups"}, {"frequency_cm-1": 1462, "symmetry": "Bu", "allowed_in": "infrared", "gruneisen_parameter": 0.03, "slope_cm-1_per_GPa": 2.1, "kinetic_energy_and_motion": "H 90%; bends CH₄O groups"}, {"frequency_cm-1": 1467, "symmetry": "Ag", "allowed_in": "Raman", "gruneisen_parameter": 0.01, "slope_cm-1_per_GPa": 0.8, "kinetic_energy_and_motion": "H 91%; bends CH₄O groups"}, {"frequency_cm-1": 1482, "symmetry": "Bg", "allowed_in": "Raman", "gruneisen_parameter": 0.03, "slope_cm-1_per_GPa": 2.4, "kinetic_energy_and_motion": "H 97%; bends CH₄O groups"}, {"frequency_cm-1": 1489, "symmetry": "Au", "allowed_in": "infrared", "gruneisen_parameter": 0.03, "slope_cm-1_per_GPa": 2.0, "kinetic_energy_and_motion": "H 96%; bends CH₄O groups"}, {"frequency_cm-1": 1504, "symmetry": "Bu", "allowed_in": "infrared", "gruneisen_parameter": 0.03, "slope_cm-1_per_GPa": 1.9, "kinetic_energy_and_motion": "H 96%; bends CH₄O groups"}, {"frequency_cm-1": 1513, "symmetry": "Ag", "allowed_in": "Raman", "gruneisen_parameter": 0.0, "slope_cm-1_per_GPa": 0.0, "kinetic_energy_and_motion": "H 96%; bends CH₄O groups"}, {"frequency_cm-1": 2243, "symmetry": "Bg", "allowed_in": "Raman", "gruneisen_parameter": 0.09, "slope_cm-1_per_GPa": 9.0, "kinetic_energy_and_motion": "C 64%, N 36%; stretches C–N"}, {"frequency_cm-1": 2266, "symmetry": "Au", "allowed_in": "infrared", "gruneisen_parameter": 0.08, "slope_cm-1_per_GPa": 8.7, "kinetic_energy_and_motion": "C 64%, N 36%; stretches C–N"}, {"frequency_cm-1": 2305, "symmetry": "Bu", "allowed_in": "infrared", "gruneisen_parameter": 0.07, "slope_cm-1_per_GPa": 7.0, "kinetic_energy_and_motion": "C 66%, N 34%; stretches C–N"}, {"frequency_cm-1": 2308, "symmetry": "Ag", "allowed_in": "Raman", "gruneisen_parameter": 0.06, "slope_cm-1_per_GPa": 6.9, "kinetic_energy_and_motion": "C 66%, N 34%; stretches C–N"}, {"frequency_cm-1": 2998, "symmetry": "Bu", "allowed_in": "infrared", "gruneisen_parameter": 0.04, "slope_cm-1_per_GPa": 5.8, "kinetic_energy_and_motion": "H 97%; stretches C–H symmetrically"}, {"frequency_cm-1": 2999, "symmetry": "Ag", "allowed_in": "Raman", "gruneisen_parameter": 0.04, "slope_cm-1_per_GPa": 5.6, "kinetic_energy_and_motion": "H 97%; stretches C–H symmetrically"}, {"frequency_cm-1": 3073, "symmetry": "Au", "allowed_in": "infrared", "gruneisen_parameter": 0.06, "slope_cm-1_per_GPa": 9.1, "kinetic_energy_and_motion": "H 90%; stretches C–H antisymmetrically"}, {"frequency_cm-1": 3073, "symmetry": "Bg", "allowed_in": "Raman", "gruneisen_parameter": 0.06, "slope_cm-1_per_GPa": 9.1, "kinetic_energy_and_motion": "H 90%; stretches C–H antisymmetrically"}, {"frequency_cm-1": 3134, "symmetry": "Ag", "allowed_in": "Raman", "gruneisen_parameter": 0.02, "slope_cm-1_per_GPa": 2.6, "kinetic_energy_and_motion": "H 91%; stretches C–H antisymmetrically"}, {"frequency_cm-1": 3135, "symmetry": "Bu", "allowed_in": "infrared", "gruneisen_parameter": 0.02, "slope_cm-1_per_GPa": 2.5, "kinetic_energy_and_motion": "H 91%; stretches C–H antisymmetrically"}, {"frequency_cm-1": 3308, "symmetry": "Bu", "allowed_in": "infrared", "gruneisen_parameter": -0.33, "slope_cm-1_per_GPa": -51.1, "kinetic_energy_and_motion": "H 93%; stretches O–H"}, {"frequency_cm-1": 3311, "symmetry": "Ag", "allowed_in": "Raman", "gruneisen_parameter": -0.33, "slope_cm-1_per_GPa": -50.4, "kinetic_energy_and_motion": "H 93%; stretches O–H"}], "bulk_modulus_GPa": 22, "percent_change_of_axes_for_1_percent_of_volume": {"a": 0.71, "b": 0.08, "c": 0.32}}, "structure": {"cell": {"a": 11.84, "b": 7.31, "c": 6.358, "beta": 120}, "sites": [["Co", "2a", 0, 0, 0], ["C", "4i", 0.23, 0, 0.8824], ["C", "8j", 0.0838, 0.3456, 0.3516], ["O", "4i", 0.1853, 0, 0.0535], ["N", "4i", 0.3763, 0, 0.5326], ["N", "8j", 0.0533, 0.2012, 0.2634], ["H", "4i", 0.1444, 0, 0.7016], ["H", "4i", 0.2581, 0, 0.222], ["H", "8j", 0.2119, 0.3774, 0.0946]], "relaxed_in": "r²SCAN+rVV10", "starting_structure": "a measured one from the Crystallography Open Database"}, "ground_state": {"method": "r²SCAN+rVV10", "program": "dft", "energy_above_hull_meV_per_atom": 290, "magnetic_order": "ferromagnetic", "kind_of_order_is_decided_in_this_method": false}, "notes_on_the_results": {"notes": ["The lowest frequency is too near zero to tell whether the crystal would distort, since for such a vibration a real one under 49 cm⁻¹ can't be told from an imaginary one.", "Its harmonic spectrum, by frozen waves, leaves it unsettled whether any mode is imaginary. The lowest came out at 22i cm⁻¹ at Γ.", "The remaining notes are on the crystal's structure and ground state.", "Its volume ends 6% smaller than in the measured structure from which it began. The calculation leaves out thermal and zero-point expansion.", "The magnetic order is undecided, since the lowest states are too close to rank with confidence.", "The gap depends on the order: in r²SCAN+rVV10 and on the same k-points, another state, with opposed spins and no net moment, has a gap that is 0.27 eV wider."]}, "run_times": {"this_property": ["r²SCAN+rVV10 relaxation in a fixed cell, 9 runs (23 atoms, 180 k-points, spin-polarised): from 17 s (1 step) to 90 s (8 steps) on 16 vCPUs (AMD EPYC), summing to 5.7 min.", "r²SCAN+rVV10 finite-difference Γ-point phonons with their ground state, 3 runs (23 atoms, 72 k-points, spin-polarised): 7.1 to 10 min each on 16 vCPUs (Intel Xeon), summing to 27 min.", "Together these used 8.8 vCPU-hours."]}}